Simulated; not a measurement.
{"formula": "Ca4Al6O12(SO4)", "space_group": "I-43m", "property": "elastic stiffness", "method": {"name": "r²SCAN, from the stresses under strains of about 1% with the atoms relaxed, at 0 K", "program": "dft", "known_error": "In our tests of r²SCAN on semiconductors and insulators without moments, the bulk modulus was typically 6% from the measured one (167 crystals), and the shear modulus 4%, mostly too high (57)."}, "notes": ["The constants are the independent ones, in Voigt's notation.", "The first three moduli are a polycrystal's, as Hill's means of Reuss's and Voigt's bounds, and they give the sound speeds and the Debye temperature. The hydrostatic bulk modulus is a single crystal's, in the limit of zero pressure. The minimum conductivity is Cahill's estimate of what vibrations alone would carry in the same solid fully disordered, at high temperature, and isn't the crystal's.", "An elastically stable crystal can still have unstable vibrations.", "The remaining notes are on the crystal's structure and ground state.", "The gap in r²SCAN is typically 20 to 30% too narrow, by our tests."], "structure": {"cell": {"a": 9.328}, "sites": [["Ca", "8c", 0.2356, 0.2356, 0.2356], ["Al", "12d", 0.25, 0.5, 0], ["S", "2a", 0, 0, 0], ["O", "8c", 0.0918, 0.0918, 0.0918], ["O", "24g", 0.157, 0.157, 0.5372]], "relaxed_in": "r²SCAN", "starting_structure": "a calculated one from the Alexandria database"}, "values": {"bulk_modulus_GPa": 96.2, "shear_modulus_GPa": 35.8, "young_modulus_GPa": 95.6, "poisson_ratio": 0.33, "elastically_stable": true, "elastic_constants_GPa": {"C11": 122, "C12": 83.2, "C44": 53.6}, "density_g_per_cm3": 2.5, "hydrostatic_bulk_modulus_GPa": 96.2, "bulk_modulus_bounds_GPa": [96.2, 96.2], "shear_modulus_bounds_GPa": [31.6, 40.0], "universal_anisotropy_index": 1.3, "bulk_over_shear_modulus": 2.69, "young_moduli_along_x_y_z_GPa": [55.1, 55.1, 55.1], "linear_compressibilities_along_x_y_z_per_TPa": [3.46, 3.46, 3.46], "longitudinal_sound_speed_km_per_s": 7.59, "transverse_sound_speed_km_per_s": 3.79, "mean_sound_speed_km_per_s": 4.25, "debye_temperature_K": 513, "minimum_lattice_thermal_conductivity_W_per_m_K": 1.4}, "measured": ["Measured on Ca4Al6(SO4)O12 (ye'elimite, I4132): density 2.61 g/cm³ (from unit cell, X-ray).", "Measured on Ca4Al6SO16 (cubic): density 2.61 g/cm³.", "Measured on Ca4Al6(SO4)O12 (ye'elimite, I4132): density 2.61 g/cm³ (measured specific gravity)."], "ground_state": {"method": "r²SCAN", "program": "dft", "energy_above_hull_meV_per_atom": 53, "magnetic_order": "none"}, "notes_on_the_results": {"notes": ["The remaining notes are on the crystal's structure and ground state.", "Another structure of this formula, one from the Materials Project in space group Aem2, lies 43 meV per atom below the crystal."]}, "run_times": {"this_property": ["r²SCAN relaxation in a fixed cell for the elastic constants, 3 runs (27 atoms, 4×4×4 k-mesh): from 6 s (1 step) to 49 s (6 steps) on 16 vCPUs (Intel Xeon), summing to 90 s."]}}